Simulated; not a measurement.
{"formula": "Ba2OS", "space_group": "Cmc2_1", "property": "electric field gradients and quadrupole couplings", "method": {"name": "r²SCAN+rVV10", "program": "dft", "known_error": "In our tests on 74 crystals, 83 quadrupole couplings of various elements lay typically 10% from the measured ones, and within 25% four times in five, though small ones can be far off."}, "notes": ["The gradients are for atoms at rest. Vzz is the tensor's principal value of largest size. A coupling is the size of eQVzz/h, for the isotope's tabulated quadrupole moment Q (Stone, IAEA, INDC(NDS)-0833, 2021). A site's number counts its element's sites in the structure's order.", "The remaining notes are on the crystal's structure and ground state.", "The gap in r²SCAN+rVV10 is typically 20 to 30% too narrow, by our tests."], "caution": "Some of these results are doubtful; see the notes after them.", "values": {"sites": {"Ba1": {"Vzz_1e21_V_per_m2": -18.1, "asymmetry": 0.4, "isotope": "137Ba", "quadrupole_coupling_size_MHz": 103, "highest_NQR_line_MHz": 52.9}, "Ba2": {"Vzz_1e21_V_per_m2": -8.69, "asymmetry": 0.62, "isotope": "137Ba", "quadrupole_coupling_size_MHz": 49.6, "highest_NQR_line_MHz": 26.3}, "O": {"Vzz_1e21_V_per_m2": -1.97, "asymmetry": 0.95, "Vzz_axis": "towards a neighbouring Ba", "isotope": "17O", "quadrupole_coupling_size_MHz": 1.22, "highest_NQR_line_MHz": 0.324}, "S": {"Vzz_1e21_V_per_m2": -1.66, "asymmetry": 0.61, "isotope": "33S", "quadrupole_coupling_size_MHz": 2.79, "highest_NQR_line_MHz": 1.48}}}, "structure": {"cell": {"a": 4.356, "b": 16.858, "c": 6.476}, "sites": [["Ba", "4a", 0, 0.064, 0], ["Ba", "4a", 0, 0.3286, 0.0591], ["O", "4a", 0, 0.0791, 0.6163], ["S", "4a", 0, 0.3151, 0.572]], "relaxed_in": "r²SCAN+rVV10", "starting_structure": "a calculated one from the Open Quantum Materials Database"}, "ground_state": {"method": "r²SCAN+rVV10", "program": "dft", "energy_above_hull_meV_per_atom": 129, "magnetic_order": "none"}, "notes_on_the_results": {"notes": ["By Löwdin's projections, O's p orbital along the axis of Vzz holds 1.68 electrons, and the two across it 1.65 each on average. These counts move charge from anions to cations, so they compare only between sites with like neighbours, and to about 0.03 electron. In our tests an imbalance of under 0.2 electron followed the gradient poorly.", "Where the asymmetry is near 1, Vzz's sign and axis say little.", "The remaining notes are on the crystal's structure and ground state.", "Another structure of this formula, one built by analogy with a form of Ba₂OTe, in space group P4/nmm, lies 32 meV per atom below the crystal."]}, "run_times": {"this_property": ["r²SCAN+rVV10 single point with electric field gradients (8 atoms, 162 k-points): 19 s on 4 vCPUs (AMD EPYC).", "r²SCAN+rVV10 single point (8 atoms, 162 k-points): 26 s on 4 vCPUs (AMD EPYC).", "Together these used 3.0 vCPU-minutes."]}}